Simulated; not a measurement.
{"fragment": "AlI3", "formula": "AlI3", "covered_by": "Co*, 16 in the cell, or 17.6 a nm²", "face": "CoAl(110)", "about": "Part of a network of reactions for the thermal atomic layer deposition of CoAl on itself. The slab was cut from the crystal at rev-vdW-DF2's lattice (a = 2.839 Å), and is 6.2 Å thick, with its lowest 50% of atoms held and Al and Co outermost. It's the face that NiAl and RhAl have lowest in rev-vdW-DF2, and its surface energy is 5% above that of CoAl's own lowest, (210), at the middle of the film's range of chemical potentials. In rev-vdW-DF2's tests of this slab with Cl, CO and an adatom, a finer k-mesh than the energies' moved an energy of adsorption by up to 0.02 eV (0.8%), a wider cell (where the site was the same) by 0.006 eV (0.3%), and more held layers by 0.04 eV (1.9%), where the percentages are of those energies' mean size. The clean slab has no moment in rev-vdW-DF2, but r²SCAN+rVV10 has a magnetic state that is 41 meV an atom lower, which isn't used.", "method": "Plane-wave PAW DFT in our DFT code. rev-vdW-DF2 made the structures and vibrations, from starts that learned potentials proposed, and r²SCAN+rVV10, optB88-vdW and RPBE are single points on those structures. optB88-vdW is close kin to rev-vdW-DF2, so their agreement shows little. RPBE has no dispersion, so it binds large fragments too weakly, to the slab and to each other. A star marks what is adsorbed. Energies are electronic, with no zero-point energy unless they say so. PET-MAD ran with D3 dispersion. The slab is Al32Co32, with its lowest 32 atoms held, in a cell of 0.91 nm² by 25 Å, with a dipole correction. Its k-mesh is 2×2 shifted for structures and 3×3 shifted for energies, which are extrapolated from a Gaussian smearing of 0.2 eV. Each energy had a search for lower electronic states. rev-vdW-DF2's also tested for a magnet, and the other methods have spin only where it found one. In a bond or a structure the slab's atoms are marked (s) and the layer's (l), and z is from the slab's highest atom under the layer alone. Atoms count as bonded within 1.22 times the sum of their covalent radii plus 0.1 Å, and hollows of different stacking aren't told apart. Wavenumbers are with the slab held still, so by the reduced mass the stretch of a bond to one of its atoms is too low, by up to about half where that atom is much the lighter. The layer is held still too, so the stretch of a heavy atom's bond to one of its light atoms can be several times too low. The layer serves as the surface. Its atoms stay near their places in the lowest arrangement found in which all touch the slab, and none of the slab's moves by over about 1.8 Å. Each energy is taken against that layer alone. Whatever the equation names is added to the whole layer. Whether such a layer would form, or last at a process's temperature, isn't tested here.", "the_layer_alone_in_rev-vdW-DF2": {"copies_by_their_bonds": {"Co to 2 Al and 2 Co": 16}, "contacts_of_bonding_length_between_copies": {"Co–Co": 32}}, "known_errors": ["Against 9 binding energies of H, O and small molecules on Ru, Rh and Ir, derived from measurements, the mean absolute error was 0.33 eV (29% of the mean size) in rev-vdW-DF2, 0.49 (43%) in r²SCAN+rVV10, 0.33 (29%) in optB88-vdW and 0.29 (25%) in RPBE. In rev-vdW-DF2, all of them were too strong. RPBE's error is mostly that of NH₃ and two alkanes, which it binds too weakly or not at all. In rev-vdW-DF2, 7 differences between them of over 0.2 eV (0.61 on average) were 25% off, and 100% had the right sign. So rev-vdW-DF2 missed our pass mark (0.2 eV and 25%, with differences under 50% off and 85% right in sign). Trends between faces are barely tested. No measured case had a halogen, a precursor or a large ligand, or was on Mo or a compound.", "In all 26 whole reactions that were checked against tabulated enthalpies (of metal halides, carbonyls and RuO₄), all four methods put the way from the gaseous precursor to the film too far uphill, by a mean 1.6 to 1.9 eV a molecule (47% to 57% of the mean size). Their spread doesn't show this error, and how it's shared among the steps is unknown.", "That check is of clean faces. Among spectators only two values were checked, water's binding among O on Ru and CO's barrier to burning among O on Rh (with 0.44 of a layer, against the measured 0.5), and the mean absolute error was 0.18 eV (20% of the mean size) in rev-vdW-DF2, 0.33 (37%) in r²SCAN+rVV10, 0.18 (21%) in optB88-vdW and 0.27 (30%) in RPBE. These are too few for a pass.", "A lower arrangement may exist. A fragment that is no step's reactant has seldom had such a start.", "Of 161 random states and tops on covered faces, a search twice as long from another seed found one lower by over 0.1 eV for 29 (18%), by 1.12 eV at most, and only a higher one for 25. It found one for 1 of the 2 that had none.", "In 14 random cases with no spin in the narrower cells, VASP's r²SCAN+rVV10 gave the saddles' heights over their two ends within 0.008 eV of this program's on average (1.0% of their mean size), and 0.04 eV at worst."], "search": "The learned potential PET-MAD relaxed 112 starts, and then 64 changes to the lowest. The starts brought the free molecule down onto the layer, and as that could bond its centre to the surface, 48 more were docked. Another learned potential relaxed the lowest again, with more starts. DFT relaxed 6 of the proposed structures.", "reaction": "AlI3(g) → AlI3*", "its_energy_eV": {"covered": {"rev-vdW-DF2": -4.08, "optB88-vdW": -3.93, "RPBE": -2.23, "signs": "agree"}}, "in_rev-vdW-DF2": {"bonded": "Al to 4 Co; I to 3 Co (×2)", "bonds_to_the_slab_Å": {"Al1–Co(l)": [2.38, 2.38, 2.62, 2.62], "I2–Co(l)": [2.52, 2.63, 2.72], "I3–Co(l)": [2.52, 2.63, 2.73]}, "own_bonds_Å": {"Al1–I2": 3.21, "Al1–I3": 3.2, "Al1–I4": 2.53}, "bader_charge_e": 0.36, "bader_charges_e": {"Al1": 1.53, "I2": -0.24, "I3": -0.25, "I4": -0.69}, "work_function_eV": {"the_layer_alone": 5.24, "with_it": 5.05}, "moment_of_the_cell_μB": {"the_layer_alone": 33.8, "with_it": 32.14}, "wavenumbers_cm-1": "18 39 42 43 76 96 102 117 124 130 168 404", "structure_Å": "Al1 0.00 0.00 3.77; I2 1.59 -2.76 4.10; I3 -1.59 2.76 4.10; I4 -0.01 -0.01 6.29; Co(l) 1.64 -1.11 2.05; Co(l) 0.89 1.19 1.90; Co(l) -1.64 1.11 2.05; Co(l) -0.89 -1.19 1.90; Co(l) 2.61 -3.52 1.92; Co(l) 0.00 -3.44 2.00; Co(l) 0.00 3.44 2.00; Co(l) -2.61 3.51 1.92"}, "notes": ["So that value says nothing of the layer's effect, and isn't given."], "doubts": ["Some of these results are doubtful; see the notes after them."], "notes_on_the_results": {"doubts": ["AlI3* has a moment, but r²SCAN+rVV10 would make the whole slab a magnet. So that method ran without spin, and its energy includes rev-vdW-DF2's change with spin, of -4.53 eV.", "AlI3* has a moment in RPBE that differs from rev-vdW-DF2's by over 2 μB, so that energy may include the slab's own magnetism.", "AlI3* has a pose 0.29 eV lower in rev-vdW-DF2 that counts as broken, though its Al–I distance is only 3.43 Å, so its energy depends on where a bond is taken to end.", "In rev-vdW-DF2 4 of 6 starts of AlI3* didn't stay as they were. The lowest of those became AlI2* + I*, 0.47 eV below the given state, which may be short-lived.", "On PET-MAD 108 of 112 starts of AlI3* broke up, so it may split as it lands. Its state is only the lowest that stayed whole.", "In AlI3* one Al–I bond is 3.21 Å, against another's 2.53, so that ligand has nearly left.", "In AlI3* one Al–I bond is 3.20 Å, against another's 2.53, so that ligand has nearly left.", "The layer alone has a moment, but r²SCAN+rVV10 would make the whole slab a magnet. So that method ran without spin, and its energy includes rev-vdW-DF2's change with spin, of -5.00 eV.", "The layer alone has a moment in RPBE that differs from rev-vdW-DF2's by over 2 μB, so that energy may include the slab's own magnetism."]}, "run_times": ["a search for a fragment's layers with the learned potential PET-MAD (85 atoms): 2,120 s on 16 vCPUs (AMD EPYC).", "anneals by molecular dynamics, and relaxations with a learned potential, and not DFT (80 atoms): 112 s on one shared H100.", "relaxations with a learned potential, and not DFT, 2 runs (80 to 84 atoms): 1 to 10 s each on one shared H100.", "rev-vdW-DF2 relaxation of a slab in our DFT code, 10 runs (80 to 84 atoms): 163 to 341 s each on 16 vCPUs (AMD EPYC, Intel Xeon).", "rev-vdW-DF2 single point on a slab in our DFT code, with a search for lower electronic states, 6 runs (80 to 84 atoms): 45 to 337 s each on 16 vCPUs (AMD EPYC, Intel Xeon).", "a search for a fragment's poses with the learned potential PET-MAD (84 atoms): 700 s on 16 vCPUs (AMD EPYC).", "r²SCAN+rVV10 single point on a slab in our DFT code, with a search for lower electronic states, 2 runs (80 to 84 atoms): 155 to 191 s each on 16 vCPUs (AMD EPYC, Intel Xeon).", "optB88-vdW single point on a slab in our DFT code, with a search for lower electronic states, 2 runs (80 to 84 atoms): 249 to 712 s each on 16 vCPUs (AMD EPYC, Intel Xeon).", "RPBE single point on a slab in our DFT code, with a search for lower electronic states, 2 runs (80 to 84 atoms): 169 to 234 s each on 16 vCPUs (AMD EPYC).", "rev-vdW-DF2 force constants of an adsorbate by finite differences in our DFT code (84 atoms): 963 s on 16 vCPUs (Intel Xeon)."]}